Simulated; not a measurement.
{"formula": "KCaH3", "space_group": "Pnma", "property": "band gap", "method": {"name": "HSE06, without phonons or spin–orbit coupling, but for the values that name the coupling", "program": "dft", "known_error": "In our tests on crystals other than halides to which it gave 4 to 6 eV, HSE06 missed 14 measured band gaps by 0.4 eV on average, nearly always too narrow, and 28 edges of absorption by as much, either way."}, "values": {"band_gap_eV": 4.52, "gap_type": "direct", "valence_top_at": "Γ", "conduction_bottom_at": "Γ", "least_direct_gap_eV": 4.52, "band_gap_with_spin_orbit_eV": 4.52}, "structure": {"cell": {"a": 6.282, "b": 8.884, "c": 6.283}, "sites": [["K", "4c", 0.0151, 0.25, 0.4969], ["Ca", "4a", 0, 0, 0], ["H", "4c", 0.4883, 0.25, 0.5548], ["H", "8d", 0.2231, 0.5287, 0.723]], "relaxed_in": "r²SCAN", "starting_structure": "a calculated one from the Materials Project"}, "ground_state": {"method": "r²SCAN", "program": "dft", "energy_above_hull_meV_per_atom": 34, "band_gap_eV": 3.82, "magnetic_order": "none"}, "notes_on_the_results": {"notes": ["Spin–orbit coupling doesn't change the gap in r²SCAN on this structure, and so is taken not to change HSE06's."]}, "run_times": {"this_property": ["HSE06 single point with band energies (20 atoms, 3×3×3 k-mesh, bands at 10 k-points): 13 s on 16 vCPUs (Intel Xeon).", "r²SCAN+SOC single point with band energies (20 atoms, 36 k-points, with a search for the band edges over many further k-points): 14 s on 16 vCPUs (Intel Xeon).", "Together these used 7.2 vCPU-minutes.", "Of these, the runs added for a study of the band edges with spin–orbit coupling (methods run: r²SCAN+SOC) used 3.7 vCPU-minutes.", "A calculation may also rest on runs that weren't added for it."]}}